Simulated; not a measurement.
{"formula": "LiAgFeBr5", "space_group": "C2/c", "property": "relaxed structure and formation energy", "method": {"name": "r²SCAN+U+rVV10 (U = 2.5 eV on Fe)", "program": "dft", "known_error": "On oxides and halides with a U in our tests, it missed measured formation enthalpies by 0.03 eV per atom and volumes by 2% on average. Its competing phases and elements may have used any of our builds. Put on one zero, their energies agreed within 0.13 meV per atom in nine of ten, but about one magnetic run in fifty ended in another state."}, "notes": ["A learned potential took the relaxation's first steps, and DFT finished it. No distortion of lower symmetry was looked for, except any that an order of spins or orbitals brings, so the crystal may be unstable against one.", "The hull is built from a list of measured and predicted phases of these elements, in the same method. Most of those were relaxed by a learned potential and then loosely by DFT, which in a few left the potential's cell as it was.", "The energies of the metals with a U, and of O₂, F₂ and Cl₂, each have a shift that is fitted to measured formation enthalpies.", "A label such as Br1 counts that element's sites, in the structure's order.", "The formation energy is relative to bcc Li, fcc Ag, Fe's fitted energy and solid Br₂.", "Our list of phases has no other structure of this formula, so none was compared.", "Its gap is called direct or indirect in the zone of the magnetic cell, which is twice as large as the crystal's primitive cell and folds its bands.", "In our tests on five chlorides and bromides, the gap in r²SCAN with a U was up to 1.5 eV too narrow.", "r²SCAN+U+rVV10 can choose the wrong magnetic order, or give one to a crystal that really has none."], "values": {"formation_energy_eV_per_atom": -0.799, "energy_above_hull_meV_per_atom": 76, "band_gap_eV": 1.66, "gap_is_direct": false, "least_direct_gap_eV": 1.69, "density_g_per_cm3": 4.23, "volume_Å3_per_atom": 27.98, "magnetic_order": "antiferromagnetic", "kind_of_order_is_decided_in_this_method": true, "net_moment_μB_per_formula_unit": 0.0, "dimensions_of_bonding": 2, "is_polar": false, "nearest_neighbours_Å": {"Fe–Br": 2.33, "Ag–Br": 2.58, "Li–Br": 2.59}, "neighbours": {"Li": "6 Br (2 at 2.59, 2 at 2.72 and 2 at 3.14 Å) [LiBr₆ octahedron, uneven bonds, angles 75 to 105°]", "Ag": "5 Br (1 at 2.58, 2 at 2.77 and 2 at 3.36 Å) and 1 Fe at 3.34 Å [2 more Br at 3.74 Å]", "Fe": "4 Br (2 at 2.33 and 2 at 2.37 Å) [FeBr₄ tetrahedron]", "Br1": "1 Ag at 2.58 Å and 2 Li at 2.59 Å", "Br2": "1 Fe at 2.33 Å, 1 Li at 2.72 Å and 1 Ag at 3.36 Å", "Br3": "1 Fe at 2.37 Å, 1 Ag at 2.77 Å (Fe–Br–Ag 80°) and 1 Li at 3.14 Å"}, "lowest_mixture_of_other_formulas": [{"formula": "FeBr3", "space_group": "R-3", "share_of_atoms": 0.4, "formation_energy_eV_per_atom": -0.658, "structure_is_from": "the Materials Project"}, {"formula": "Ag5Br6", "space_group": "C2/m", "share_of_atoms": 0.275, "formation_energy_eV_per_atom": -0.418, "structure_is_from": "Alexandria"}, {"formula": "LiBr", "space_group": "Fm-3m", "share_of_atoms": 0.25, "formation_energy_eV_per_atom": -1.736, "structure_is_from": "the Materials Project"}, {"formula": "FeBr2", "space_group": "P-3m1", "share_of_atoms": 0.075, "formation_energy_eV_per_atom": -0.838, "structure_is_from": "the Materials Project"}], "energy_above_that_mixture_meV_per_atom": 76}, "structure": {"cell": {"a": 9.827, "b": 10.573, "c": 9.385, "beta": 113.32}, "sites": [["Li", "4a", 0, 0, 0], ["Ag", "4e", 0, 0.3467, 0.25], ["Fe", "4e", 0, 0.6624, 0.25], ["Br", "4e", 0, 0.1027, 0.25], ["Br", "8f", 0.138, 0.2126, 0.6508], ["Br", "8f", 0.1665, 0.4663, 0.9506]], "relaxed_in": "r²SCAN+U+rVV10 (U = 2.5 eV on Fe)", "before_relaxation": {"source": "a calculated one from the Alexandria database", "space_group": "C2/c", "cell": {"a": 11.095, "b": 10.422, "c": 9.806, "beta": 114.74}, "sites": [["Li", "4a", 0, 0, 0], ["Ag", "4e", 0, 0.3488, 0.25], ["Fe", "4e", 0, 0.6559, 0.25], ["Br", "4e", 0, 0.1024, 0.25], ["Br", "8f", 0.1164, 0.2156, 0.649], ["Br", "8f", 0.16, 0.4732, 0.9415]]}}, "notes_on_the_results": {"notes": ["Through its 6 Br, Li shares edges with 2 Ag, and corners with 2 Li (Li–Br–Li 130°), 2 Ag and 4 Fe. Through its 5 Br, Ag shares edges with 2 Li and 1 Fe, and corners with 2 Li and 2 Fe. Through its 4 Br, Fe shares an edge with 1 Ag, and corners with 4 Li and 2 Ag.", "The strongest bonds, judged by their lengths, form layers, and the shortest contact between those is Li–Br at 3.14 Å.", "Occupations of the d shells' natural orbitals, out of 1 for each spin, with U = 2.5 eV on Fe: Fe, majority 1.00 × 5 and minority 0.28, 0.27 × 2, 0.13, 0.11."]}, "run_times": {"relaxation_and_ground_state": ["The learned potential PET-OMat, first guess at the structure, which DFT may not use (16 atoms): 16 s on 4 vCPUs (AMD EPYC).", "r²SCAN+U+rVV10 single point, 2 runs (16 atoms): 20 s (30 k-points, light settings) and 39 s (18 k-points, spin-polarised) on 4 vCPUs (Intel Xeon).", "r²SCAN+U+rVV10 single point, 22 runs (spin-polarised): from 11 s (16 atoms, 30 k-points) to 59 s (32 atoms, 36 k-points, light settings) on 16 vCPUs (Intel Xeon), summing to 8.6 min.", "r²SCAN+U+rVV10 relaxation, 5 runs (spin-polarised): from 17 s (16 atoms, 30 k-points, 2 steps) to 79 s (32 atoms, 48 k-points, 4 steps) on 16 vCPUs (Intel Xeon), summing to 3.2 min.", "r²SCAN+U+rVV10 single point with band energies, 3 runs (32 atoms, 48 k-points, spin-polarised): from 54 s (bands at 22 k-points) to 3.2 min (bands at 54 k-points) on 16 vCPUs (Intel Xeon), summing to 5.7 min.", "Together these used 4.7 vCPU-hours."]}}